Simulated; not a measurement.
{"formula": "HfPd6In5", "space_group": "Cmmm", "property": "Bader charges", "method": {"name": "r²SCAN, with Bader's analysis of the density", "program": "our DFT code", "known_error": "In our tests on over 100 crystals, our DFT code's and VASP's mean charges of an element differed by 0.01 e in the median, and by about 0.3 e at most, in perchlorates, where our DFT code's match a calculation with all the electrons."}, "notes": ["Sites are numbered by element in the order of the structure's list, and are given only where an element's atoms differ by 0.05 e or more.", "A Bader charge is not an oxidation state: in a salt it's usually smaller, and in an alloy it also counts how the atoms share the space.", "Our own script averages the atoms' charges, and gives any maximum of the density on a bond between two like atoms of a non-metal or metalloid to those atoms.", "Electrons between the atoms, as in an electride, count as an atom's unless the density has a maximum there.", "The values leave out spin–orbit coupling."], "values": {"mean_charges_e": {"Hf": 1.78, "Pd": -0.75, "In": 0.54}, "charges_of_unlike_sites_e": {"Pd1": -0.8, "Pd2": -0.72, "In1": 0.46, "In2": 0.55, "In3": 0.58}, "mean_basin_volumes_Å3": {"Hf": 13.2, "Pd": 18.9, "In": 16.7}}, "structure": {"cell": {"a": 4.633, "b": 13.815, "c": 6.577}, "sites": [["Hf", "2a", 0, 0, 0], ["Pd", "4l", 0, 0.5, 0.2384], ["Pd", "8n", 0, 0.1641, 0.2479], ["In", "2d", 0, 0, 0.5], ["In", "4i", 0, 0.3324, 0], ["In", "4j", 0, 0.3357, 0.5]], "relaxed_in": "r²SCAN", "starting_structure": "a calculated one from the Alexandria database"}, "ground_state": {"method": "r²SCAN", "program": "our DFT code", "energy_above_hull_meV_per_atom": 37, "magnetic_order": "none"}, "run_times": {"this_property": ["Our DFT code, r²SCAN single point with Bader charges (12 atoms, 432 k-points): 18 s on 16 vCPUs (AMD EPYC)."]}}